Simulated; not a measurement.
{"formula": "AgAlS2", "space_group": "I-42d", "property": "point defect", "of": {"defect": "S vacancy"}, "method": {"name": "r²SCAN supercell at one k-point, searched from several starting structures in PBEsol, corrected for its size, and set against HSE06's band edges", "program": "VASP 6.6.1, with our DFT code for the band edges and the permittivity, and pydefect 0.10.1 for the correction", "known_error": "Seven anion vacancies' levels were 0.6 eV from measured ones on average; formation energies were 0.5 eV off for Schottky and Frenkel pairs, nearly all in halides, and a like calculation of neutral oxygen vacancies was 0.8 eV off."}, "notes": ["Charges from +2 to −4 were calculated, in a supercell of 48 atoms whose images lie 10.4 Å apart. There, at one mean-value k-point, away from Γ, VASP relaxed 19 defect structures with PBEsol, and then, with r²SCAN, the best at each charge that the defect held. A relaxation stops, often at its first step in the second functional, once it is predicted to gain under 4 meV more in the first or 8 meV in the second, and that gain is counted. One that runs out of steps may have up to 50 meV left. The size correction (after Kumagai and Oba) uses a static permittivity of 7.5 to 7.7 by axis.", "The remaining notes are on the crystal's structure and ground state.", "r²SCAN puts Cu's and Ag's filled d levels too high, so such a compound's gap is typically 0.6 to 1.1 eV too narrow, and can close."], "caution": "Some of these results are doubtful; see the notes after them.", "structure": {"cell": {"a": 5.732, "c": 10.34}, "sites": [["Ag", "4a", 0, 0, 0], ["Al", "4b", 0, 0, 0.5], ["S", "8d", 0.2953, 0.25, 0.125]], "relaxed_in": "r²SCAN", "starting_structure": "a measured one from the Crystallography Open Database"}, "values": {"host_band_gap_eV": 3.15, "stable_charges": [2, 0, -1], "transition_levels": [{"charges": "+2/0", "above_valence_band_eV": 0.96, "below_conduction_band_eV": 2.2}, {"charges": "0/-1", "above_valence_band_eV": 2.64, "below_conduction_band_eV": 0.51}], "formation_energy_with_fermi_level_at_valence_band_top_eV": {"+2": 0.14, "0": 2.05, "-1": 4.69, "-2": 8.6}, "formation_energy_with_fermi_level_in_mid_gap_eV": 2.05, "growth_for_these_energies": {"favours_the_defect": "most", "chemical_potentials_from_elements_at_0_K_eV": {"S": -1.08}, "in_equilibrium_with": ["elemental Ag", "solid Al₂S₃ from the Materials Project"]}, "opposite_growth": {"chemical_potentials_from_elements_at_0_K_eV": {"S": 0.0}, "in_equilibrium_with": ["elemental S"], "adds_to_formation_energy_eV": 1.08}, "unpaired_electrons": {"+2": 0, "0": 0, "-1": 1}, "capture_of_a_carrier": {"charge_before": -1, "captures": "hole", "zero_phonon_line_eV": 2.64, "relaxation_energy_eV": 0.41, "mean_phonon_energy_meV": 30, "huang_rhys_factor": 13.4, "classical_barrier_to_nonradiative_capture_eV": 3.08, "emission_peak_if_radiative_eV": 2.24, "emission_width_at_300_K_eV": 0.36}}, "ground_state": {"method": "r²SCAN", "program": "our DFT code", "energy_above_hull_meV_per_atom": 0, "magnetic_order": "none"}, "notes_on_the_results": {"notes": ["Aligned by the mean electrostatic potential, HSE06's valence-band top lies 0.56 eV below r²SCAN's, and its conduction-band bottom 0.11 eV above r²SCAN's, whose gap is 2.48 eV with the supercell's settings. Unless it is said below, a deep level stays put while those edges move, so its depth changes by that edge's shift.", "The level (+2/0) takes more than one electron at once (negative U), and there the charge +1 lies 0.85 eV higher with its electron self-trapped (and its self-interaction taken out).", "At a charge of +2, its 2 nearest Al (at first 2.26 Å away) move about 0.85 Å outwards, and its 2 nearest Ag (at first 2.57 Å away) move about 0.65 Å outwards. At a charge of 0, one Ag atom nearby moves 1.3 Å towards the site, and then has 2 S at 2.64 to 2.97 Å, 1 Ag at 2.66 Å and 2 Al at 2.82 to 2.87 Å, while one other Ag atom moves 1.2 Å towards the site. At a charge of −1, with one unpaired electron and 72% of the atoms' spin on two Al, two Ag and two S, one Ag atom nearby moves 1.4 Å towards the site, and then has 2 Al at 2.64 to 2.85 Å, 2 Ag at 2.67 to 3.14 Å and 2 S at 2.69 to 3.09 Å, while one other Ag atom moves 1.4 Å towards the site.", "At a charge of −2 it or the atoms near it can rearrange, but the best such structure that was found misses being stable by 0.76 eV where it comes nearest: its 2 nearest Al (at first 2.26 Å away) move by 0.2 to 0.8 Å inwards, and its 2 nearest Ag (at first 2.57 Å away) move about 0.7 Å inwards.", "At a charge of −1 the defect can capture a hole from the valence-band top, which frees 2.64 eV. The atoms then move, by 5.1 amu^½ Å in mass-weighted distance, and give 0.41 eV to phonons, so the emission peaks at 2.24 eV. Of that relaxation, 0.11 eV is the correction for the cell's size, mostly for the ions' polarisation beyond it. The motion and its forces are only those within the cell. By the forces that set off that motion, the phonons' mean energy is 30 meV, and so the Huang–Rhys factor is 13. That makes the band 0.26 eV wide at half its height in the cold, and 0.36 eV at 300 K. The two states' parabolas cross 3.1 eV up, which is the classical barrier to capture without light. Any error in HSE06's gap passes into these energies. Stiff modes rule the phonons' mean energy, so the Huang–Rhys factor is a lower bound. In our tests in GaN, this method's emission peaks were 0.15 to 0.9 eV too low.", "With the Fermi level at the valence-band top, the formation energy is 1.94 eV at a charge of +1, 12.87 eV at −3 and 17.68 eV at −4. By these runs those charges are never stable, and in a larger cell the defect may not keep −3 and −4.", "Only the nearest neighbours are listed, so longer bonds may be left out. HSE06 often makes so wide a gap too narrow, by a few tenths of an eV or, in the widest, by over 2 eV, so levels may lie further from one edge or both than is given, and one just inside the true gap may be missed. The edges' error also passes into the formation energies of charged states, and of those with a shallow or localised carrier."]}, "run_times": {"this_property": ["Our DFT code, r²SCAN single point (8 atoms, 75 k-points): 3 s on 4 vCPUs (AMD EPYC).", "Our DFT code, HSE06 single point with band energies (8 atoms, 75 k-points, bands at 2 k-points): 19 s on 16 vCPUs (AMD EPYC).", "Our DFT code, r²SCAN single point with band energies (8 atoms, 5×5×5 k-mesh, bands at 4 k-points): 4 s on 4 vCPUs (AMD EPYC).", "Our DFT code, r²SCAN DFPT Γ-point phonons, permittivity and Born charges with their ground state (8 atoms, 5×5×5 k-mesh, 5×5×5 k-mesh for the density and further k-points of its own for the field's response): 40 s on 16 vCPUs (Intel Xeon).", "pydefect, finite-size charge corrections, 26 runs: 1 to 2 s each on 4 vCPUs (AMD EPYC), summing to 51 s.", "Its runs, timed or not, include those on the perfect crystal, and any on an element, but not those behind its hull of competing phases."]}}